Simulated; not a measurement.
{"formula": "ZnMnF4", "space_group": "P2_1/c", "property": "infrared spectrum", "method": {"name": "r²SCAN+U (U = 1.7 eV on Mn), from the harmonic vibrations at Γ and the Born charges, with those charges from Berry phases, and with the electronic permittivity in HSE06", "program": "dft", "known_error": "In our tests of r²SCAN on 200 measured infrared and Raman lines of 41 crystals, half of the frequencies were within 1.6% and nine in ten within 7%, soft ones worst, but no intensity was compared with a measurement; none of those tests was on a magnet."}, "notes": ["In our tests HSE06's electronic permittivity was 5% below the measured one in MnO, and 7 to 25% below PBEsol+U's in four oxides.", "By symmetry, the optical modes are 6Ag + 6Bg, seen in Raman spectra alone; and 11Au + 10Bu, seen in infrared spectra alone.", "Only a few kinds of bond are examined in naming a mode's motion, so it may also stretch others.", "The lines are at their harmonic, transverse frequencies. Stability away from Γ wasn't calculated. Intensities are areas, averaged over directions and for a mole of the formula as it's written. A relative one has the largest as 100, and is null where symmetry forbids the line. Brackets give the direction of the field that is absorbed. Only the main shares of the kinetic energy are given.", "The remaining notes are on the crystal's structure and ground state.", "In our tests on five chlorides and bromides, the gap in r²SCAN with a U was up to 1.5 eV too narrow. We have tested no fluoride, whose gap may be several eV too narrow.", "r²SCAN+U can choose the wrong magnetic order, or give one to a crystal that really has none."], "caution": "Some of these results are doubtful; see the notes after them.", "structure": {"cell": {"a": 5.746, "b": 4.818, "c": 5.751, "beta": 111.73}, "sites": [["Zn", "2a", 0, 0, 0], ["Mn", "2d", 0.5, 0, 0.5], ["F", "4e", 0.1423, 0.2031, 0.3387], ["F", "4e", 0.3416, 0.6808, 0.6387]], "relaxed_in": "r²SCAN+U (U = 1.7 eV on Mn)", "starting_structure": "a calculated one from the Alexandria database"}, "values": {"infrared_active_lines": 21, "strongest_line_cm-1": 369, "its_intensity_km_per_mol": 277, "total_intensity_km_per_mol": 1434, "highest_polar_longitudinal_frequency_cm-1": 506, "lines": [{"frequency_cm-1": 56, "symmetry": "Ag", "relative_intensity": null, "raman_active": true, "kinetic_energy": "F 100%"}, {"frequency_cm-1": 93, "symmetry": "Bu (⊥ b)", "relative_intensity": 0, "raman_active": false, "kinetic_energy": "Mn 40%, Zn 31%, F 29%"}, {"frequency_cm-1": 93, "symmetry": "Au (∥ b)", "relative_intensity": 0, "raman_active": false, "kinetic_energy": "Mn 39%, Zn 31%, F 29%"}, {"frequency_cm-1": 116, "symmetry": "Au (∥ b)", "relative_intensity": 0, "raman_active": false, "kinetic_energy": "Zn 38%, Mn 38%, F 23%"}, {"frequency_cm-1": 140, "symmetry": "Bu (⊥ b)", "relative_intensity": 0, "raman_active": false, "kinetic_energy": "Zn 49%, Mn 40%"}, {"frequency_cm-1": 140, "symmetry": "Au (∥ b)", "relative_intensity": 0, "raman_active": false, "kinetic_energy": "Zn 50%, Mn 40%"}, {"frequency_cm-1": 147, "symmetry": "Bu (⊥ b)", "relative_intensity": 22, "raman_active": false, "kinetic_energy": "F 80%, Mn 17%"}, {"frequency_cm-1": 150, "symmetry": "Au (∥ b)", "relative_intensity": 24, "raman_active": false, "kinetic_energy": "F 75%, Mn 20%"}, {"frequency_cm-1": 158, "symmetry": "Ag", "relative_intensity": null, "raman_active": true, "kinetic_energy": "F 100%"}, {"frequency_cm-1": 159, "symmetry": "Bg", "relative_intensity": null, "raman_active": true, "kinetic_energy": "F 100%"}, {"frequency_cm-1": 164, "symmetry": "Au (∥ b)", "relative_intensity": 30, "raman_active": false, "kinetic_energy": "F 75%, Zn 22%"}, {"frequency_cm-1": 165, "symmetry": "Bu (⊥ b)", "relative_intensity": 34, "raman_active": false, "kinetic_energy": "F 72%, Zn 27%"}, {"frequency_cm-1": 236, "symmetry": "Bg", "relative_intensity": null, "raman_active": true, "kinetic_energy": "F 100%"}, {"frequency_cm-1": 243, "symmetry": "Bg", "relative_intensity": null, "raman_active": true, "kinetic_energy": "F 100%"}, {"frequency_cm-1": 243, "symmetry": "Ag", "relative_intensity": null, "raman_active": true, "kinetic_energy": "F 100%"}, {"frequency_cm-1": 246, "symmetry": "Au (∥ b)", "relative_intensity": 4, "raman_active": false, "kinetic_energy": "Zn 64%, Mn 31%"}, {"frequency_cm-1": 249, "symmetry": "Bu (⊥ b)", "relative_intensity": 3, "raman_active": false, "kinetic_energy": "Zn 50%, Mn 47%"}, {"frequency_cm-1": 262, "symmetry": "Ag", "relative_intensity": null, "raman_active": true, "kinetic_energy": "F 100%", "motion": "stretches Zn–F"}, {"frequency_cm-1": 269, "symmetry": "Bg", "relative_intensity": null, "raman_active": true, "kinetic_energy": "F 100%", "motion": "stretches Mn–F and Zn–F"}, {"frequency_cm-1": 280, "symmetry": "Bu (⊥ b)", "relative_intensity": 91, "raman_active": false, "kinetic_energy": "F 48%, Mn 48%", "motion": "stretches Mn–F"}, {"frequency_cm-1": 285, "symmetry": "Au (∥ b)", "relative_intensity": 0, "raman_active": false, "kinetic_energy": "Mn 52%, Zn 29%, F 19%"}, {"frequency_cm-1": 294, "symmetry": "Bu (⊥ b)", "relative_intensity": 71, "raman_active": false, "kinetic_energy": "Zn 57%, F 27%, Mn 16%", "motion": "stretches Zn–F"}, {"frequency_cm-1": 325, "symmetry": "Au (∥ b)", "relative_intensity": 2, "raman_active": false, "kinetic_energy": "F 69%, Mn 24%", "motion": "stretches Mn–F"}, {"frequency_cm-1": 334, "symmetry": "Bu (⊥ b)", "relative_intensity": 27, "raman_active": false, "kinetic_energy": "F 75%, Mn 22%", "motion": "stretches Mn–F"}, {"frequency_cm-1": 340, "symmetry": "Ag", "relative_intensity": null, "raman_active": true, "kinetic_energy": "F 100%", "motion": "stretches Mn–F"}, {"frequency_cm-1": 348, "symmetry": "Au (∥ b)", "relative_intensity": 2, "raman_active": false, "kinetic_energy": "F 80%", "motion": "stretches Mn–F and Zn–F"}, {"frequency_cm-1": 369, "symmetry": "Au (∥ b)", "relative_intensity": 100, "raman_active": false, "kinetic_energy": "F 86%", "motion": "stretches Zn–F"}, {"frequency_cm-1": 372, "symmetry": "Bu (⊥ b)", "relative_intensity": 96, "raman_active": false, "kinetic_energy": "F 87%", "motion": "stretches Zn–F"}, {"frequency_cm-1": 408, "symmetry": "Bg", "relative_intensity": null, "raman_active": true, "kinetic_energy": "F 100%", "motion": "stretches Mn–F and Zn–F"}, {"frequency_cm-1": 414, "symmetry": "Ag", "relative_intensity": null, "raman_active": true, "kinetic_energy": "F 100%", "motion": "stretches Zn–F and Mn–F"}, {"frequency_cm-1": 435, "symmetry": "Au (∥ b)", "relative_intensity": 6, "raman_active": false, "kinetic_energy": "F 89%", "motion": "stretches Mn–F and Zn–F"}, {"frequency_cm-1": 435, "symmetry": "Bu (⊥ b)", "relative_intensity": 5, "raman_active": false, "kinetic_energy": "F 89%", "motion": "stretches Mn–F and Zn–F"}, {"frequency_cm-1": 498, "symmetry": "Bg", "relative_intensity": null, "raman_active": true, "kinetic_energy": "F 100%", "motion": "stretches Zn–F and Mn–F"}]}, "ground_state": {"method": "r²SCAN+U", "program": "dft", "energy_above_hull_meV_per_atom": 3, "magnetic_order": "antiferromagnetic"}, "notes_on_the_results": {"notes": ["The second strongest line, at 372 cm⁻¹, is 96% as strong as the strongest, so a small error could make them change places.", "The Born charges, as means over directions and each element's atoms, are 2.29 for Zn, 2.35 for Mn and −1.16 for F. A line's dipole needn't follow from the mean Born charges, since their principal values run from −1.54 to −0.71 for F."]}, "run_times": {"this_property": ["r²SCAN+U finite-difference Γ-point phonons with their ground state (24 atoms, 36 k-points, spin-polarised): 2.8 min on 16 vCPUs (AMD EPYC).", "r²SCAN+U single point with Berry-phase polarisation, 19 runs (24 atoms, 60 k-points, spin-polarised): 10 to 27 s each on 16 vCPUs (AMD EPYC), summing to 7.1 min.", "HSE06 single point (24 atoms, 8 k-points, spin-polarised): 26 s on 16 vCPUs (AMD EPYC).", "HSE06 DFPT permittivity and Born charges with their ground state (24 atoms, 8 k-points, further k-points of its own for the field's response, spin-polarised): 5.6 min on 16 vCPUs (AMD EPYC).", "Together these used 4.2 vCPU-hours."]}}